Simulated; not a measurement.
{"formula": "Ba4SrAu2O8", "space_group": "I4/mmm", "property": "refractive index and optical absorption", "method": {"name": "r²SCAN by independent particles, moved to HSE06's gap, without excitons, local fields, phonons or spin–orbit coupling", "program": "dft", "known_error": "In our tests on 54 crystals with direct gaps over 1.2 eV, it missed the refractive index measured below the gap by 3% on average, while Abbe numbers were about a quarter too high, and absorption near the edge was often only half the measured."}, "notes": ["If p, d or f levels of Au form a band edge, spin–orbit coupling mixes them, which can brighten a weak or forbidden transition, though not one that parity forbids, and can shrink the spread between polarisations.", "If this gap lies between the filled and the empty d levels of Au, excitations within that shell can absorb light far below it.", "The onsets share the error of HSE06's gap. In our one test on a compound with trivalent Cu, Ag or Au, the mixed-valent AgO, HSE06's gap was a few tenths of an eV narrower than the measured one, though it often overstates other metals' gaps between d levels.", "Coordinates of k are in the reciprocal axes of the conventional cell.", "The remaining notes are on the crystal's structure and ground state.", "In our tests on compounds of Rh, Ir, Pd, Pt or Au with oxygen or a halogen, the gap in r²SCAN was typically 30 to 50% narrower than HSE06's, which may itself be too wide."], "structure": {"cell": {"a": 8.555, "c": 6.987}, "sites": [["Ba", "8h", 0.2773, 0.2773, 0], ["Sr", "2a", 0, 0, 0], ["Au", "4d", 0, 0.5, 0.25], ["O", "16n", 0, 0.2614, 0.231]], "relaxed_in": "r²SCAN", "starting_structure": "a calculated one, made by putting other elements into a structure from the Materials Project or the Crystallography Open Database and relaxing it with the learned potential PET-OMat"}, "values": {"refractive_index_at_long_wavelengths": 2.11, "electronic_permittivity": 4.44, "refractive_index_at_589_nm": 2.17, "refractive_index_at_589_nm_by_polarisation": {"across c": 2.25, "along c": 2.0}, "birefringence_at_long_wavelengths": 0.211, "birefringence_at_589_nm": 0.251, "abbe_number": 22, "onset_of_direct_absorption_at_1_per_μm_eV": 3.73, "onset_above_band_gap_eV": 0.94, "onset_of_direct_absorption_at_10_per_μm_eV": 4.46, "direct_absorption_at_589_nm_per_μm": 0, "efficiency_of_an_ideal_solar_cell_0.5_μm_thick_by_direct_absorption_percent": 1.0}, "ground_state": {"method": "r²SCAN", "program": "dft", "energy_above_hull_meV_per_atom": 37, "magnetic_order": "none"}, "notes_on_the_results": {"notes": ["Every transition is moved up by 1.21 eV, which makes the least direct gap 2.80 eV, as in HSE06. That is also its band gap.", "The transition across r²SCAN's least direct gap, at the zone-boundary point k = (1, 0, 0), is forbidden or nearly so: its Kane energy 2|p|²/m is under 0.01 eV. The first transition at that point whose mean Kane energy is 1 eV or more lies 1.96 eV higher.", "Direct absorption that is under 1 per μm, but can still matter in a thick piece, begins at the least direct gap of 2.80 eV.", "Some polarisation reaches 1 per μm at 3.61 eV, and at 4.15 eV all of them do, a spread of 0.55 eV. By axis, it is first reached at 3.61 eV across c and 4.15 eV along c.", "Up to 10 eV, the mean ε₂, smoothed, has peaks of 3.9 at 5.0 eV, 6.4 at 5.8 eV and 4.1 at 8.8 eV.", "Sunlight (AM1.5G) offers 3.1 mA/cm² above the band gap of 2.80 eV, of which a film 500 nm thick on a mirror, with no reflection at its front, absorbs 0.5. With only the radiative loss of a perfect absorber with that gap, a film's efficiency would be 1.0%.", "In hindsight, the test on AgO probably shows no error of HSE06's."]}, "run_times": {"this_property": ["HSE06 single point with band energies (15 atoms, 32 k-points, bands at 2 k-points): 28 s on 16 vCPUs (AMD EPYC).", "r²SCAN single point with independent-particle optics, 2 runs (15 atoms, 4×4×4 k-mesh): 14 s (1 k-point for the optics, 49 empty bands) and 4.3 min (77 empty bands) on 4 vCPUs (AMD EPYC).", "Together these used 26 vCPU-minutes."]}}